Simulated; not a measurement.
{"formula": "ZrRuIrGa", "space_group": "F-43m", "property": "phonon spectrum", "method": {"name": "harmonic phonons by finite displacements in r²SCAN", "program": "The DFT code for the forces and phonopy 4.13 for the interpolation, with our own scripts for the force constants and sums", "known_error": "In our tests on crystals that r²SCAN makes metals without moments, the entropy at 298 K was typically 2% from the measured one and at worst 13% too low (13 crystals), the highest optical frequency at Γ, without any longitudinal shift, typically 4% and at worst 14% (14), and the zone's boundary wasn't tested."}, "notes": ["The force constants are from frozen waves at 6 distinct wavevectors, on a superlattice that is at least 12 Å across.", "The electrons are smeared by 0.15 eV, which weakens any anomaly that comes from the Fermi surface.", "The sums over the modes are given whether or not the crystal survives to each temperature, and leave out anharmonicity, thermal expansion and the electrons' part.", "The k-points can move a metal's low modes far: in our tests a denser mesh raised one by half in one metal, and made a large imaginary one real in another.", "An instability that the Fermi surface causes between the calculated wavevectors could be missed, as could a weak one to a uniform strain.", "The Debye temperature is that of a Debye spectrum with the same mean frequency, and can lie far from the usual one, which rests on the sound waves.", "The dispersion's lines are in the reciprocal axes of the conventional cell, and run from Γ up to the wave that doubles the primitive cell. A point with * is interpolated, which is least sure for the lowest branches, and can make a real mode imaginary.", "The values leave out spin–orbit coupling."], "caution": "Some of these results are doubtful; see the notes after them.", "values": {"has_imaginary_modes": false, "highest_frequency_cm-1": 287, "optical_frequencies_at_gamma_cm-1": [167, 167, 167, 194, 194, 194, 224, 224, 224], "frequencies_at_zone_boundary_cm-1": {"L": [97, 97, 136, 140, 140, 178, 184, 184, 199, 225, 225, 241], "X": [108, 108, 141, 144, 144, 144, 157, 157, 199, 237, 237, 282]}, "dispersion_cm-1": {"(ζ, 0, 0)": {"ζ = 0": [0, 0, 0, 167, 167, 167, 194, 194, 194, 224, 224, 224], "ζ = 1/4*": [40, 40, 70, 162, 162, 173, 189, 189, 191, 226, 226, 240], "ζ = 1/2": [75, 75, 119, 149, 149, 169, 180, 180, 182, 231, 231, 275], "ζ = 3/4*": [101, 101, 139, 139, 140, 153, 168, 168, 187, 235, 235, 287], "ζ = 1": [108, 108, 141, 144, 144, 144, 157, 157, 199, 237, 237, 282]}, "(ζ, ζ, 0)": {"ζ = 0": [0, 0, 0, 167, 167, 167, 194, 194, 194, 224, 224, 224], "ζ = 1/4*": [53, 56, 93, 157, 164, 169, 184, 188, 195, 228, 228, 244], "ζ = 1/2": [83, 102, 131, 136, 160, 166, 175, 181, 192, 226, 238, 251], "ζ = 3/4*": [104, 118, 126, 144, 149, 155, 162, 166, 201, 230, 242, 264], "ζ = 1": [108, 108, 141, 144, 144, 144, 157, 157, 199, 237, 237, 282]}, "(ζ, ζ, ζ)": {"ζ = 0": [0, 0, 0, 167, 167, 167, 194, 194, 194, 224, 224, 224], "ζ = 1/8*": [35, 35, 60, 166, 166, 166, 192, 192, 192, 226, 226, 233], "ζ = 1/4*": [63, 63, 110, 160, 161, 161, 188, 188, 192, 227, 227, 246], "ζ = 3/8*": [85, 85, 133, 149, 149, 171, 185, 185, 192, 226, 226, 247], "ζ = 1/2": [97, 97, 136, 140, 140, 178, 184, 184, 199, 225, 225, 241]}}, "density_of_states": {"bin_width_cm-1": 20, "percent_of_modes": [0, 0, 1, 2, 6, 8, 10, 16, 17, 13, 1, 15, 7, 3, 0]}, "mean_frequency_cm-1": 170, "mean_frequency_by_element_cm-1": {"Zr": 209, "Ru": 175, "Ir": 128, "Ga": 167}, "debye_temperature_of_the_mean_frequency_K": 326, "widest_gap_cm-1": 20, "branch_groups": [{"branches": 9, "range_cm-1": [0, 204], "kinetic_energy_percent": {"Ir": 32, "Ga": 30, "Ru": 28, "Zr": 10}}, {"branches": 3, "range_cm-1": [224, 287], "kinetic_energy_percent": {"Zr": 69, "Ru": 17}}], "zero_point_energy_meV_per_atom": 31.6, "vibrational_free_energy_meV_per_atom": {"50 K": 31, "100 K": 28, "200 K": 11, "298 K": -17, "600 K": -147, "1000 K": -378}, "vibrational_entropy_J_per_K_mol_atoms": {"50 K": 2.2, "100 K": 9.6, "200 K": 22.9, "298 K": 32.0, "600 K": 48.9, "1000 K": 61.5}, "isochoric_heat_capacity_J_per_K_mol_atoms": {"50 K": 5.9, "100 K": 15.5, "200 K": 21.9, "298 K": 23.5, "600 K": 24.6, "1000 K": 24.8}, "isochoric_specific_heat_at_298_K_J_per_g_K": 0.207, "mean_on_site_force_constant_N_per_m": {"Zr": 250, "Ru": 193, "Ir": 202, "Ga": 120}, "rms_displacement_along_one_axis_at_298_K_Å": {"Zr": 0.056, "Ru": 0.058, "Ir": 0.057, "Ga": 0.069}, "rms_displacement_along_one_axis_at_0_K_Å": {"Zr": 0.032, "Ru": 0.032, "Ir": 0.028, "Ga": 0.039}}, "structure": {"cell": {"a": 6.285}, "sites": [["Zr", "4a", 0, 0, 0], ["Ru", "4c", 0.25, 0.25, 0.25], ["Ir", "4d", 0.75, 0.75, 0.75], ["Ga", "4b", 0.5, 0.5, 0.5]], "relaxed_in": "r²SCAN", "starting_structure": "a calculated one from the Open Quantum Materials Database"}, "ground_state": {"method": "r²SCAN", "program": "dft", "energy_above_hull_meV_per_atom": 0, "magnetic_order": "none"}, "notes_on_the_results": {"notes": ["The zone's boundary is listed only where a wave doubles the cell. The softest mode there has 70% of its kinetic energy on Ir and 19% on Zr, and moves the atoms mostly across the wavevector. Ir moves furthest.", "It's calculated as a metal, without LO–TO splitting, so if the real crystal has a gap, the top of each band of modes may be too low.", "The remaining notes are on the crystal's structure and ground state.", "The ground state's bands, in r²SCAN, touch or overlap only slightly, and that functional can close a real gap."]}, "run_times": {"this_property": ["r²SCAN single point (4 atoms, 3,456 k-points): 15 s on 4 vCPUs (AMD EPYC).", "r²SCAN single point, 18 runs: from 25 s (4 atoms, 3,456 k-points) to 2.3 min (16 atoms, 864 k-points) on 16 vCPUs (AMD EPYC), summing to 21 min.", "phonopy, phonon spectrum and thermal properties from given force constants (4 atoms): 1 s on 4 vCPUs (AMD EPYC).", "phonopy, phonon density of states from given force constants (4 atoms): 1 s on 4 vCPUs (AMD EPYC).", "phonopy, phonon dispersion from given force constants (4 atoms): 1 s on 4 vCPUs (AMD EPYC).", "Together these used 5.7 vCPU-hours."]}}